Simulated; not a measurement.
{"formula": "BaAg2SnSeS3", "space_group": "P1", "property": "point defect", "of": {"defect": "Se vacancy"}, "method": {"name": "DD-RSH-CAM supercell at one k-point, with the atoms held where r²SCAN+rVV10 left them after a search in PBEsol, and corrected for its size", "program": "VASP 6.6.1, with our DFT code for the band gap and the permittivities, and pydefect 0.10.1 for the correction", "known_error": "Seven anion vacancies' levels were 0.2 eV from measured ones on average."}, "notes": ["Charges from +2 to 0 were calculated, in a supercell of 48 atoms whose images lie 10.9 Å apart. There, at one mean-value k-point, away from Γ, VASP relaxed six defect structures with PBEsol, and then, with r²SCAN+rVV10, the best at each charge that the defect held. A relaxation stops, often at its first step in the second functional, once it is predicted to gain under 4 meV more in the first or 8 meV in the second, and that gain is counted. One that runs out of steps may have up to 50 meV left. The size correction (after Kumagai and Oba) uses a static permittivity of 10.1 to 14.6 by axis.", "The remaining notes are on the crystal's structure and ground state.", "r²SCAN+rVV10 puts Cu's and Ag's filled d levels too high, so such a compound's gap is typically 0.6 to 1.1 eV too narrow, and can close."], "caution": "Some of these results are doubtful; see the notes after them.", "values": {"host_band_gap_eV": 1.69, "stable_charges": [0], "further_charges_may_be_stable": true, "transition_levels": []}, "structure": {"cell": {"a": 6.4, "b": 6.44, "c": 6.487, "alpha": 115.2, "beta": 111.86, "gamma": 101.19}, "sites": [["Ag", "1a", 0, 0, 0], ["Ag", "1a", 0.3861, 0.356, 1.0005], ["Ba", "1a", 0.7019, 0.1931, 0.512], ["Sn", "1a", 0.1956, 0.6853, 0.4907], ["Se", "1a", 0.2312, 0.7214, 0.9069], ["S", "1a", 0.1741, 0.0612, 0.5101], ["S", "1a", 0.5612, 0.6531, 0.4849], ["S", "1a", 0.8306, 0.3162, 0.105]], "relaxed_in": "r²SCAN+rVV10", "starting_structure": "a calculated one from the Open Quantum Materials Database"}, "ground_state": {"method": "r²SCAN+rVV10", "program": "our DFT code", "energy_above_hull_meV_per_atom": 4, "magnetic_order": "none"}, "notes_on_the_results": {"notes": ["VASP then ran DD-RSH-CAM on one of the defect's structures and on the perfect cell, with the atoms held. Those are the states that were stable in r²SCAN or might become so, and the hybrid hasn't tested any other charge. The valence-band top is the perfect cell's highest level, moved by r²SCAN's step from its k-point to the true top, and the gap of 1.7 eV is DD-RSH-CAM's by our DFT code. These values leave out spin–orbit coupling, which hardly changes the ground state's gap. DD-RSH-CAM's share of exact exchange falls from 100% at short range to 16% at long range, which is the inverse of the crystal's electronic permittivity, and is half way between at 0.4 Å.", "The defect is neutral at every Fermi level, with no level found in the gap. No positive state was found to be stable in the gap. No negative state was found to be stable in the gap.", "Counting from the valence-band top, the study from r²SCAN+rVV10's energies, in HSE06's gap of 1.2 eV, has no level in the gap.", "At a charge of 0, its nearest Sn (at first 2.53 Å away) moves about 0.55 Å inwards, and its 2 nearest Ag (at first 2.56 to 2.93 Å away) move by up to 0.1 Å outwards and 0.4 Å inwards.", "No run was made at a negative charge, since the search stops where PBEsol shows no level of the defect's own for more electrons, so such a state isn't ruled out."]}, "run_times": {"this_property": ["Our DFT code, r²SCAN DFPT permittivity and Born charges with their ground state (8 atoms, 5×5×5 k-mesh, further k-points of its own for the field's response): 62 s on 16 vCPUs (AMD EPYC).", "Our DFT code, RPA@r²SCAN dielectric matrix at one q-point with its ground state (8 atoms, 4 k-points, 850 empty bands, 150 eV screening cutoff): 25 s on 16 vCPUs (AMD EPYC).", "Our DFT code, DD-RSH-CAM single point (8 atoms, 100 k-points): 3.5 min on 16 vCPUs (AMD EPYC).", "Our DFT code, DD-RSH-CAM's screened stand-in single point with band energies (8 atoms, 100 k-points, bands at 1 k-point): 6.1 min on 16 vCPUs (AMD EPYC).", "Our DFT code, r²SCAN single point (8 atoms, 4×4×4 k-mesh): 13 s on 4 vCPUs (AMD EPYC).", "Our DFT code, r²SCAN single point (8 atoms, 6×6×6 k-mesh): 13 s on 16 vCPUs (AMD EPYC).", "Our DFT code, r²SCAN single point with band energies (8 atoms, 5×5×5 k-mesh, bands at 373 k-points): 24 s on 16 vCPUs (AMD EPYC).", "Our DFT code, r²SCAN single point with band energies, 2 runs (8 atoms, 5×5×5 k-mesh): 21 s (bands at 15 k-points) and 25 s (bands at 30 k-points) on 4 vCPUs (AMD EPYC).", "Our DFT code, HSE06 single point with band energies (8 atoms, 100 k-points, bands at 2 k-points): 5.1 min on 16 vCPUs (AMD EPYC).", "Our DFT code, r²SCAN single point with band energies (8 atoms, 5×5×5 k-mesh, bands at 4 k-points): 26 s on 4 vCPUs (AMD EPYC).", "Our DFT code, r²SCAN DFPT Γ-point phonons, permittivity and Born charges with their ground state (8 atoms, 5×5×5 k-mesh, further k-points of its own for the field's response): 73 s on 16 vCPUs (AMD EPYC).", "pydefect, finite-size charge corrections, 3 runs: 3 s each on 4 vCPUs (AMD EPYC), summing to 9 s.", "Its runs, timed or not, include those on the perfect crystal, and the semilocal search for the defect's structures."]}}